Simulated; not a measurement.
{"material": "an amorphous solid of 5.0% H, 53.5% N, 41.5% Si by atoms, at 2.8 g/cm³", "nominal_atomic_percent": {"H": 5.0, "N": 53.55, "Si": 41.46}, "how_its_cells_were_made": "Learned potentials (NEPs) cooled 6 melts of about 104 atoms (starting temperature 4000 K) at 8.8 to 140 K/ps, at the stated density. Of several coolings of each, the amorphous one of lowest energy was annealed by the learned potential PET-MAD. The amorphous ones were 2 from NEP89 and 4 from the NEP fitted to PBEsol. VASP, in r²SCAN+rVV10 without spin, then relaxed each glass's atoms at 0 K. Springs hindered gas molecules from forming while it was hot. The density is an input. So fast a quench leaves far more dangling bonds than a real film has, and the composition may really crystallise or unmix.", "cells": 6, "density": {"method": "It's an input.", "g_per_cm3": 2.8}, "pressure": {"method": "The static pressure at that density, in r²SCAN+rVV10 by our DFT code.", "known_error": "It was within 1.5 GPa of VASP's in 19 films. It depends on the quench, and isn't a prediction of a deposited film's stress.", "gpa": -6.6}, "thermal_conductivity": {"method": "Calculated by the harmonic theory of Allen and Feldman, in r²SCAN+rVV10 without spin, by our plane-wave PAW DFT code. That relaxed each cell's atoms again at its volume, to 0.003 eV/Å, and found its force constants by perturbation theory, at 500 eV and the k-point (¼, ¼, ¼). They were interpolated to 4×4×4 wavevectors, with the long-ranged forces of the Born charges. A mode's diffusivity sums its couplings to the others by the heat flux, and we gave that sum's delta function a Gaussian's standard deviation of 1.7 to 1.9 meV, which is four spacings of the lower half of the modes. The modes have Bose–Einstein statistics, and the structure is frozen at every temperature. Anharmonicity, the long free paths of sound waves, any electrons' heat and a film's interfaces are left out.", "known_error": "It failed its check, and can read far too low. For 17 films of silicon nitride, silicon and carbon at room temperature, it gave a median 0.7 of the measured value, and 0.4 to 1.0 for eight in ten. It told them apart no better than one constant does. Hydrogenated silicon came out at a third of the measured value, and a bulk diamond-like carbon at under a tenth. Three carbon films read 0.8 to 1.5 at room temperature, and 0.4 to 0.9 at 100 K.", "numerical_tests": "In tests on ten networks' cells, more k-points moved the value at 300 K by 1% or less, and the Born charges' forces by up to 3%. Twice the atoms raised silicon's by 11%. VASP's force constants, with our own sum, agreed within about 1% in one cell.", "cautions": ["Some of these results are doubtful; see the notes after them."], "at_300_k_w_per_m_k": 1.37, "its_standard_error_over_the_cells": 0.006, "by_cell_at_300_k_w_per_m_k": {"1": 1.38, "2": 1.37, "3": 1.36, "4": 1.37, "5": 1.37, "6": 1.4}, "thermal_diffusivity_at_300_k_mm2_per_s": 0.683, "by_temperature_w_per_m_k": {"100 K": 0.497, "150 K": 0.811, "200 K": 1.05, "250 K": 1.24, "300 K": 1.37, "400 K": 1.55, "500 K": 1.66, "600 K": 1.73}, "notes_on_the_results": {"cautions": ["In every cell, halving or doubling the Gaussian changes the value at 100 K by 19 to 23%."]}}, "minimum_thermal_conductivity": {"method": "Cahill and Pohl's formula, for comparison, with the speeds of sound from Voigt's averages of VASP's r²SCAN+rVV10 elastic constants. For those a learned potential proposed how the ions follow a strain.", "known_error": "For 17 films, the value at 300 K was a median 0.75 of the measured one, and 0.55 to 1.5 for eight in ten. It told them apart no better than one constant does.", "longitudinal_and_transverse_speeds_km_per_s": [9.94, 5.91], "at_300_k_w_per_m_k": 1.6, "at_high_temperature_w_per_m_k": 2.4}, "thermodynamics": {"method": "Our harmonic sums over the same r²SCAN+rVV10 modes of our DFT code, at constant volume.", "known_error": "They weren't checked against measurements. They leave out anharmonicity, expansion, the glass transition and the configurational entropy.", "heat_capacity_j_per_g_k": {"100 K": 0.162, "150 K": 0.32, "200 K": 0.472, "250 K": 0.606, "300 K": 0.718, "400 K": 0.885, "500 K": 0.995, "600 K": 1.07}, "vibrational_entropy_at_300_k_j_per_k_and_mole_of_atoms": 9.96, "zero_point_energy_mev_per_atom": 116.0}, "vibrations": {"method": "Our sums over the same harmonic r²SCAN+rVV10 modes and Allen–Feldman diffusivities of our DFT code, with the cells pooled. A participation ratio is 1 where all atoms share a mode's energy equally.", "known_error": "They weren't checked against measurements. In four cells of various glasses, VASP's wavenumbers agreed within about 5 cm⁻¹ (root mean square). So small a cell describes the lowest band poorly, and overstates a localised mode's participation ratio.", "columns": ["per cent of the modes", "their mean diffusivity in mm²/s", "per cent of the conductivity at 300 K", "their mean participation ratio at Γ", "per cent of the infrared intensity at Γ, by the Born charges of every cell"], "by_wavenumber_per_cm": {"0 to 200": [6.9, 1.511, 26.6, 0.45, 0.4], "200 to 400": [25.1, 0.773, 43.1, 0.49, 3.3], "400 to 600": [21.5, 0.567, 20.9, 0.45, 13.3], "600 to 800": [18.6, 0.264, 5.7, 0.3, 33.1], "800 to 1000": [18.6, 0.238, 3.1, 0.25, 39.7], "1000 to 1200": [6.6, 0.19, 0.6, 0.11, 6.7], "1200 to 1400": [1.1, 0.018, 0.0, 0.02, 1.1], "1600 to 1800": [0.1, 0.026, 0.0, 0.01, 0.3], "2000 to 2200": [0.1, 0.008, 0.0, 0.01, 0.2], "2200 to 2400": [0.4, 0.001, 0.0, 0.01, 0.2], "3000 to 3200": [0.1, 0.004, 0.0, 0.01, 0.5], "3200 to 3400": [0.4, 0.001, 0.0, 0.01, 0.7], "3400 to 3600": [0.6, 0.0, 0.0, 0.01, 0.4]}}, "dielectric_response": {"method": "Perturbation theory in r²SCAN+rVV10 by our DFT code, on a shifted 2×2×2 mesh, with the ions' part from the harmonic modes at Γ. One soft mode can dominate that part in a cell, so these are medians over every cell.", "known_error": "These weren't checked against measurements, and defect levels in a quenched cell's gap can inflate them. In 16 cells the electronic constant was a median 7% above that of a method in VASP, and the static one 11%.", "electronic_dielectric_constant": 4.32, "static_dielectric_constant": 8.9, "mean_born_charges_e": {"H": 0.14, "N": -2.48, "Si": 3.2}}, "run_times": ["melt and quenches on learned NEPs in LAMMPS, and an anneal on PET-MAD-S 1.6, 6 runs (102 to 106 atoms): 5,200 to 5,540 s each on 4 vCPUs (AMD EPYC).", "r²SCAN+rVV10 relaxation, perturbation theory with a field and Allen–Feldman sums in our DFT code, 6 runs (102 to 106 atoms): 633 to 756 s each on 16 vCPUs (AMD EPYC)."]}